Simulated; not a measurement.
{"formula": "BaRh6Sb4", "space_group": "P-6m2", "property": "Mössbauer parameters", "of": {"nucleus": "121Sb"}, "method": {"name": "r²SCAN", "program": "dft", "known_error": "In our tests its isomer shifts missed 16 measured ones by 0.5 mm/s on average, and its quadrupole couplings missed 83 measured ones of various elements, three of them Sb's, by 10% in the median."}, "notes": ["The parameters are for atoms at rest. Velocities are for the γ ray of 37.13 keV. The coupling is eQVzz, for the ground level's tabulated quadrupole moment Q of −543 mb (Stone, IAEA, INDC(NDS)-0833, 2021). A site's number counts its element's sites in the structure's order.", "The isomer shift is against InSb, from the density at the nucleus by a straight line that is fitted to the measured shifts of 16 sites. In our tests that line put InSb itself at +0.47 mm/s, and not at zero. How well it ranks similar crystals hasn't been tested.", "Spin–orbit coupling is left out, which can move the gradients at and beside Sb. In our tests it moved some heavy elements' by next to nothing, and Bi's in Bi₂Se₃ by over half."], "values": {"sites": {"Sb1": {"isomer_shift_mm_per_s": 2.82, "quadrupole_coupling_mm_per_s": 1.23, "Vzz_1e21_V_per_m2": -2.81, "asymmetry": 0, "Vzz_axis": "along c"}, "Sb2": {"isomer_shift_mm_per_s": 1.25, "quadrupole_coupling_mm_per_s": -4.58, "Vzz_1e21_V_per_m2": 10.5, "asymmetry": 0.69, "Vzz_axis": "at right angles to c"}}, "mean_isomer_shift_mm_per_s": 1.64}, "structure": {"cell": {"a": 7.626, "c": 4.116}, "sites": [["Ba", "1a", 0, 0, 0], ["Rh", "3j", 0.5353, 0.4647, 0], ["Rh", "3k", 0.2055, 0.7945, 0.5], ["Sb", "1c", "1/3", "2/3", 0], ["Sb", "3k", 0.8058, 0.1942, 0.5]], "relaxed_in": "r²SCAN", "starting_structure": "a calculated one, made by putting other elements into a structure from the Materials Project or the Crystallography Open Database and relaxing it with the learned potential PET-OMat"}, "ground_state": {"method": "r²SCAN", "program": "dft", "energy_above_hull_meV_per_atom": 25, "magnetic_order": "none"}, "notes_on_the_results": {"notes": ["By Löwdin's projections, Sb1's valence shell holds 1.48 s and 3.22 p electrons, of which the p orbital along the axis of Vzz holds 1.08 electrons, and the two across it 1.07 each on average; Sb2's valence shell holds 1.50 s and 3.26 p electrons, of which the p orbital along the axis of Vzz holds 1.01 electrons, and the two across it 1.12 each on average. These counts move charge from anions to cations, so they compare only between sites with like neighbours, and to about 0.03 electron. In our tests an imbalance of under 0.2 electron followed the gradient poorly. In a few test crystals an s electron was worth about −19 mm/s of shift, and a p electron +1."]}, "run_times": {"this_property": ["r²SCAN single point with electric field gradients (11 atoms, 1,296 k-points): 20 s on 16 vCPUs (AMD EPYC).", "r²SCAN single point with electric field gradients (11 atoms, 588 k-points): 39 s on 4 vCPUs (AMD EPYC).", "r²SCAN single point (11 atoms, 588 k-points): 60 s on 4 vCPUs (AMD EPYC).", "Together these used 12 vCPU-minutes."]}}